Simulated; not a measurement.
{"material": "amorphous Al₀.₈Si₀.₂O₀.₉₇N₀.₄₂ on Si", "family": "amorphous insulators on silicon, germanium and other cubic channels", "design": {"channel": "Si", "host": "Al", "guest": "Si", "share": 0.2, "nitrogen": 0.3}, "what": "one periodic stack of amorphous Al₀.₈Si₀.₂O₀.₉₇N₀.₄₂ and Si(001), with two interfaces", "formula": "Al48N30O67Si100", "method": "A stack is periodic, with two abrupt interfaces on Si(001), and has no native oxide, interlayer, hydrogen or fixed charge. The insulator has just enough extra anions to take the electrons of the faces' cut bonds. The insulator was melted and quenched between the faces by the learned potential PET-MAD, with every mass set to 25 u, under restraints that keep the channel whole, its back bonds free of anions, the anions apart and the film unpolarised. Then r²SCAN relaxed it for up to about eight steps at one k-point, with the channel's inner planes held, and lined up the two sides by the potentials at their atoms. The insulator's edges are medians over 6 cells of the glass alone, which PET-MAD quenched and r²SCAN relaxed. They are from PBE0 with 1/ε∞ of exact exchange, in one snapshot of PET-MAD's zero-point and 300 K vibrations. The channel's edges are HSE06's at r²SCAN's lattice, with the valence edge raised as spin–orbit coupling raises r²SCAN's. The code is our DFT code, but for the channel's lattice and spin–orbit shift and the glass's ε∞, which are VASP's.", "check_against_measurements": {"summary": "This method failed its check, against internal photoemission from one group on 12 channels and photoemission from seven groups on silicon. Between channels, a change in the insulator's conduction edge over the channel's valence edge was 0.68 eV off (root mean square), where 0.5 was allowed and predicting no change gives 0.70. A change of insulator was 0.69 eV off for electrons, against 0.64, and 0.87 for holes, against 0.92. Without silica, both were about twice as far off as predicting no change. Against internal photoemission, the conduction edges of insulators other than silica lay 0.5 eV too low on silicon, on average, and 0.5 eV too high on germanium. Barriers for holes were 0.7 eV too high on average, and Al₂O₃'s and HfO₂'s on silicon 0.9 to 2.3 eV too high. Nine of the alloy channels weren't compared, SiGe among them. The channel's gap, which the barrier for electrons subtracts, is unchecked, as are the density, the permittivity and the bonds.", "properties": {}}, "caveats": ["The potential feels no long-range field, and it sets where the ions near the interface end up, and so the interface's dipole. Melting eight pairs again in r²SCAN moved their mean barriers by up to 0.7 eV, and the standard errors leave that out.", "A stack has a gap if r²SCAN gives it over 0.3 eV at its one k-point. The others are averaged in, and the mean is unsound if they are the majority.", "By our own rule, a cell is partly crystallised if its cations' strongest Bragg peak is over half a perfect crystal's. Glassy ones have 0.15 to 0.4 of it, and some lie between.", "The hybrid's gaps of these glasses can miss those of real films by about 2 eV either way. Silica's is 9.9 eV against a measured 8.9 (Afanas'ev and Stesmans, 2000)."], "why_null": "On silicon, melts by this potential put the conduction edges of Al₂O₃, AlN and ZrO₂ 0.9 to 1.7 eV below those from internal photoemission, so such melts' barriers are left null where the cations are mostly Al or mostly Zr.", "against_photoemission": "This very pair wasn't compared. In the check's Al₂O₃ on Si, the insulator's conduction edge over the channel's valence edge is 1.37 eV below the median of 4 series of measurements (whose values span 0.6 eV), and the barrier for holes is 1.87 eV above the median of 6 series of measurements (whose values span 1.0 eV). Nitrogen moves the valence edge, and this design may miss by another amount.", "this_stack": {"electron_barrier_ev": null, "hole_barrier_ev": null, "r2scan_gap_at_one_k_point_ev": 1.271}, "mean_of_all_stacks": {"electron_barrier_ev": null, "hole_barrier_ev": null, "percent_with_a_gap": 70.0}, "partly_crystallised": false, "strongest_bragg_peak_of_the_cations": 0.24, "mean_atom_of_the_channel_faces": {"bonds_to_insulator_anions": 2.0, "bonds_to_insulator_cations": 0.25, "bonds_along_the_face": 0.0, "share_with_under_four_bonds": 0.0}, "largest_force_left_ev_angstrom": 0.118, "quench_ps": 13.8, "structure_from_learned_potential": {"lattice_angstrom": [[10.88, 0.0, 0.0], [0.0, 10.88, 0.0], [0.0, 0.0, 31.25]], "sites_fractional": [["Si", 0.0165, 0.0422, 0.4426], ["Si", 0.2173, 0.2502, 0.44], ["Si", 0.9778, 0.5186, 0.4416], ["Si", 0.2865, 0.7788, 0.4272], ["Si", 0.4556, 0.012, 0.4334], ["Si", 0.7813, 0.297, 0.4406], ["Si", 0.5259, 0.5264, 0.4367], ["Si", 0.7241, 0.7495, 0.4248], ["Si", 0.1206, 0.4, 0.3969], ["Si", 0.3529, 0.1442, 0.3889], ["Si", 0.1206, 0.8878, 0.3963], ["Si", 0.3967, 0.6374, 0.3875], ["Si", 0.6349, 0.3865, 0.3935], ["Si", 0.8817, 0.145, 0.3956], ["Si", 0.6129, 0.9028, 0.3915], ["Si", 0.8713, 0.6329, 0.3889], ["Si", 0.0069, 0.2625, 0.3501], ["Si", 0.2435, 0.002, 0.3478], ["Si", 0.0047, 0.7582, 0.3493], ["Si", 0.2566, 0.5069, 0.3501], ["Si", 0.5028, 0.2568, 0.3502], ["Si", 0.7579, 0.013, 0.3505], ["Si", 0.5126, 0.7634, 0.345], ["Si", 0.7532, 0.5023, 0.3465], ["Si", 0.125, 0.125, 0.3046], ["Si", 0.375, 0.375, 0.3046], ["Si", 0.125, 0.625, 0.3046], ["Si", 0.375, 0.875, 0.3046], ["Si", 0.625, 0.125, 0.3046], ["Si", 0.875, 0.375, 0.3046], ["Si", 0.625, 0.625, 0.3046], ["Si", 0.875, 0.875, 0.3046], ["Si", 0.0, 0.0, 0.2611], ["Si", 0.25, 0.25, 0.2611], ["Si", 0.0, 0.5, 0.2611], ["Si", 0.25, 0.75, 0.2611], ["Si", 0.5, 0.0, 0.2611], ["Si", 0.75, 0.25, 0.2611], ["Si", 0.5, 0.5, 0.2611], ["Si", 0.75, 0.75, 0.2611], ["Si", 0.125, 0.375, 0.2176], ["Si", 0.375, 0.125, 0.2176], ["Si", 0.125, 0.875, 0.2176], ["Si", 0.375, 0.625, 0.2176], ["Si", 0.625, 0.375, 0.2176], ["Si", 0.875, 0.125, 0.2176], ["Si", 0.625, 0.875, 0.2176], ["Si", 0.875, 0.625, 0.2176], ["Si", 0.0, 0.25, 0.1741], ["Si", 0.25, 0.0, 0.1741], ["Si", 0.0, 0.75, 0.1741], ["Si", 0.25, 0.5, 0.1741], ["Si", 0.5, 0.25, 0.1741], ["Si", 0.75, 0.0, 0.1741], ["Si", 0.5, 0.75, 0.1741], ["Si", 0.75, 0.5, 0.1741], ["Si", 0.125, 0.125, 0.1306], ["Si", 0.375, 0.375, 0.1306], ["Si", 0.125, 0.625, 0.1306], ["Si", 0.375, 0.875, 0.1306], ["Si", 0.625, 0.125, 0.1306], ["Si", 0.875, 0.375, 0.1306], ["Si", 0.625, 0.625, 0.1306], ["Si", 0.875, 0.875, 0.1306], ["Si", 0.0005, 0.998, 0.0847], ["Si", 0.2582, 0.2442, 0.0858], ["Si", 0.0047, 0.4894, 0.0846], ["Si", 0.2606, 0.7432, 0.0883], ["Si", 0.4993, 0.9969, 0.0845], ["Si", 0.7552, 0.2474, 0.0855], ["Si", 0.5045, 0.4917, 0.0867], ["Si", 0.7542, 0.747, 0.0855], ["Si", 0.1367, 0.3609, 0.0401], ["Si", 0.381, 0.1251, 0.0376], ["Si", 0.137, 0.8656, 0.0458], ["Si", 0.3834, 0.6174, 0.0436], ["Si", 0.6217, 0.3615, 0.0412], ["Si", 0.8759, 0.1243, 0.0387], ["Si", 0.6235, 0.8666, 0.0415], ["Si", 0.8791, 0.617, 0.0411], ["Si", 0.0351, 0.2172, 0.9938], ["Si", 0.2308, 0.0108, 0.9998], ["Si", 0.046, 0.7117, 0.0035], ["Si", 0.2518, 0.5055, 0.9986], ["Si", 0.5329, 0.2158, 0.9894], ["Si", 0.7296, 0.006, 0.9977], ["Si", 0.5174, 0.7212, 0.9961], ["Si", 0.7207, 0.5143, 0.0015], ["O", 0.7995, 0.1905, 0.9174], ["Si", 0.0303, 0.1146, 0.8184], ["O", 0.1876, 0.0382, 0.7264], ["Al", 0.9821, 0.431, 0.8431], ["Si", 0.8122, 0.723, 0.8506], ["O", 0.622, 0.6476, 0.4562], ["O", 0.1574, 0.8174, 0.505], ["Al", 0.6452, 0.5478, 0.8213], ["Al", 0.6958, 0.7223, 0.5042], ["O", 0.965, 0.46, 0.5679], ["N", 0.938, 0.3975, 0.6426], ["Al", 0.3094, 0.1939, 0.6589], ["Al", 0.7502, 0.5448, 0.9061], ["O", 0.5724, 0.4625, 0.6196], ["Al", 0.147, 0.0717, 0.6082], ["O", 0.9085, 0.6849, 0.7579], ["O", 0.0188, 0.2661, 0.7067], ["O", 0.8817, 0.3698, 0.8026], ["N", 0.271, 0.3051, 0.4922], ["N", 0.2288, 0.8202, 0.5919], ["N", 0.0173, 0.6, 0.4875], ["O", 0.4092, 0.2434, 0.797], ["Al", 0.6785, 0.2135, 0.5366], ["Al", 0.2721, 0.6535, 0.5879], ["Al", 0.8395, 0.055, 0.7498], ["N", 0.2044, 0.5614, 0.7223], ["O", 0.618, 0.5275, 0.8752], ["Al", 0.438, 0.7578, 0.7028], ["Al", 0.1861, 0.5835, 0.7821], ["Al", 0.158, 0.1916, 0.5204], ["N", 0.1591, 0.2264, 0.6333], ["Si", 0.1215, 0.2646, 0.9064], ["O", 0.6295, 0.3926, 0.802], ["N", 0.2096, 0.8537, 0.8791], ["N", 0.7575, 0.912, 0.6171], ["Al", 0.3518, 0.8485, 0.9186], ["O", 0.7205, 0.2555, 0.4857], ["N", 0.0174, 0.2977, 0.9452], ["O", 0.7363, 0.7678, 0.7045], ["Si", 0.6734, 0.9603, 0.5735], ["O", 0.1726, 0.5843, 0.6305], ["O", 0.9912, 0.2156, 0.5441], ["O", 0.0898, 0.8363, 0.7441], ["O", 0.3854, 0.3633, 0.8637], ["O", 0.625, 0.6186, 0.9811], ["Al", 0.8852, 0.8228, 0.9338], ["O", 0.7316, 0.2898, 0.5831], ["N", 0.9483, 0.6981, 0.589], ["Al", 0.1849, 0.9431, 0.7725], ["O", 0.671, 0.8278, 0.547], ["Al", 0.4825, 0.9899, 0.7657], ["Si", 0.1574, 0.67, 0.4991], ["O", 0.6819, 0.0006, 0.8847], ["N", 0.813, 0.6999, 0.9031], ["Al", 0.1284, 0.1896, 0.7397], ["Al", 0.0427, 0.8397, 0.6038], ["O", 0.4457, 0.7707, 0.9536], ["Al", 0.8647, 0.3343, 0.9296], ["Al", 0.5183, 0.3147, 0.8356], ["N", 0.1259, 0.1399, 0.4632], ["Al", 0.3369, 0.8713, 0.6354], ["N", 0.5111, 0.6106, 0.6892], ["O", 0.9338, 0.0075, 0.4836], ["O", 0.7691, 0.6233, 0.5393], ["Si", 0.4314, 0.2487, 0.7442], ["Al", 0.8613, 0.6598, 0.7053], ["N", 0.4645, 0.441, 0.4767], ["O", 0.0954, 0.1323, 0.8797], ["O", 0.1511, 0.2074, 0.8006], ["N", 0.9685, 0.9393, 0.8978], ["O", 0.486, 0.1183, 0.4688], ["O", 0.6616, 0.689, 0.6254], ["Al", 0.1359, 0.9086, 0.694], ["Si", 0.5359, 0.5968, 0.6354], ["O", 0.5257, 0.8435, 0.7441], ["O", 0.4484, 0.223, 0.6247], ["O", 0.0053, 0.6515, 0.6754], ["Al", 0.6028, 0.5175, 0.7277], ["O", 0.4749, 0.3965, 0.7339], ["O", 0.7574, 0.0648, 0.5465], ["Al", 0.7539, 0.267, 0.8126], ["N", 0.7667, 0.0467, 0.6967], ["Si", 0.6037, 0.9138, 0.8502], ["Al", 0.7758, 0.7359, 0.5869], ["Al", 0.4242, 0.1305, 0.5752], ["O", 0.4921, 0.8581, 0.6592], ["N", 0.6255, 0.097, 0.9726], ["N", 0.1084, 0.0868, 0.9764], ["Al", 0.0035, 0.55, 0.6198], ["Al", 0.1937, 0.9239, 0.545], ["Al", 0.8192, 0.38, 0.685], ["O", 0.9205, 0.1701, 0.6298], ["O", 0.6401, 0.2273, 0.8565], ["N", 0.689, 0.7963, 0.8286], ["N", 0.5175, 0.2745, 0.9382], ["Al", 0.3228, 0.8295, 0.8336], ["N", 0.2616, 0.089, 0.5553], ["O", 0.2577, 0.2458, 0.9221], ["O", 0.7696, 0.4509, 0.9546], ["Al", 0.448, 0.2684, 0.4892], ["Si", 0.0613, 0.8698, 0.8605], ["Al", 0.6582, 0.8342, 0.659], ["Al", 0.3146, 0.4715, 0.5013], ["Al", 0.306, 0.4343, 0.731], ["Al", 0.602, 0.3093, 0.6268], ["O", 0.2693, 0.4415, 0.7881], ["Al", 0.3789, 0.3508, 0.9224], ["O", 0.984, 0.115, 0.7655], ["O", 0.5145, 0.2326, 0.5405], ["N", 0.2404, 0.584, 0.5355], ["O", 0.7989, 0.9292, 0.9605], ["O", 0.2717, 0.9585, 0.9496], ["N", 0.2616, 0.7845, 0.6828], ["Al", 0.9301, 0.0597, 0.5359], ["N", 0.5172, 0.1265, 0.7285], ["N", 0.2904, 0.2634, 0.7169], ["Si", 0.166, 0.6474, 0.6806], ["N", 0.7913, 0.5059, 0.7215], ["O", 0.9587, 0.7697, 0.8358], ["O", 0.1209, 0.3618, 0.8639], ["O", 0.8067, 0.5889, 0.8237], ["N", 0.6794, 0.2874, 0.6793], ["Al", 0.1207, 0.0093, 0.9232], ["O", 0.3753, 0.8885, 0.4496], ["O", 0.3229, 0.4679, 0.9551], ["O", 0.143, 0.6057, 0.9882], ["O", 0.785, 0.8016, 0.4682], ["N", 0.0714, 0.9602, 0.8155], ["N", 0.0419, 0.9774, 0.5683], ["O", 0.4222, 0.6513, 0.6075], ["Si", 0.0242, 0.265, 0.6549], ["O", 0.262, 0.7086, 0.8045], ["O", 0.2919, 0.0295, 0.6422], ["Al", 0.6787, 0.7872, 0.7641], ["Al", 0.9617, 0.8269, 0.7795], ["O", 0.6136, 0.6245, 0.7719], ["Al", 0.8862, 0.5267, 0.776], ["O", 0.0403, 0.5344, 0.8035], ["O", 0.8229, 0.9063, 0.7702], ["O", 0.8866, 0.1399, 0.8381], ["O", 0.7384, 0.1839, 0.7622], ["Si", 0.6683, 0.162, 0.7118], ["Al", 0.8436, 0.0572, 0.8875], ["Al", 0.9021, 0.3135, 0.586], ["N", 0.0246, 0.9388, 0.6532], ["O", 0.4587, 0.8637, 0.8687], ["O", 0.3369, 0.9425, 0.7903], ["O", 0.0161, 0.7786, 0.9592], ["Al", 0.6329, 0.1651, 0.9151], ["O", 0.5708, 0.0027, 0.8109], ["O", 0.8749, 0.4366, 0.8856], ["Al", 0.9298, 0.5914, 0.5386], ["Al", 0.2628, 0.322, 0.8256], ["Al", 0.8692, 0.0179, 0.6499], ["O", 0.8792, 0.4075, 0.4539], ["O", 0.2444, 0.6547, 0.4561], ["O", 0.5369, 0.0132, 0.5791]]}, "structure_after_r2scan": {"lattice_angstrom": [[10.88, 0.0, 0.0], [0.0, 10.88, 0.0], [0.0, 0.0, 31.25]], "sites_fractional": [["Si", 0.0111, 0.0324, 0.4429], ["Si", 0.2131, 0.2421, 0.44], ["Si", 0.9689, 0.5081, 0.4418], ["Si", 0.2822, 0.771, 0.4273], ["Si", 0.4516, 0.0018, 0.4339], ["Si", 0.7747, 0.2878, 0.4412], ["Si", 0.5198, 0.5178, 0.4366], ["Si", 0.7212, 0.7442, 0.4264], ["Si", 0.1175, 0.3946, 0.3979], ["Si", 0.3511, 0.1376, 0.3898], ["Si", 0.1166, 0.8816, 0.3974], ["Si", 0.3924, 0.6309, 0.3877], ["Si", 0.6305, 0.3799, 0.3939], ["Si", 0.8771, 0.1382, 0.3966], ["Si", 0.6108, 0.8967, 0.3925], ["Si", 0.8668, 0.6277, 0.3898], ["Si", 0.003, 0.2578, 0.3505], ["Si", 0.2399, 0.9976, 0.3481], ["Si", 0.0012, 0.7539, 0.3496], ["Si", 0.2524, 0.503, 0.3499], ["Si", 0.4993, 0.2521, 0.3501], ["Si", 0.7541, 0.0089, 0.3505], ["Si", 0.5091, 0.7589, 0.3456], ["Si", 0.7492, 0.498, 0.3467], ["Si", 0.125, 0.125, 0.3046], ["Si", 0.375, 0.375, 0.3046], ["Si", 0.125, 0.625, 0.3046], ["Si", 0.375, 0.875, 0.3046], ["Si", 0.625, 0.125, 0.3046], ["Si", 0.875, 0.375, 0.3046], ["Si", 0.625, 0.625, 0.3046], ["Si", 0.875, 0.875, 0.3046], ["Si", 0.0, 0.0, 0.2611], ["Si", 0.25, 0.25, 0.2611], ["Si", 0.0, 0.5, 0.2611], ["Si", 0.25, 0.75, 0.2611], ["Si", 0.5, 0.0, 0.2611], ["Si", 0.75, 0.25, 0.2611], ["Si", 0.5, 0.5, 0.2611], ["Si", 0.75, 0.75, 0.2611], ["Si", 0.125, 0.375, 0.2176], ["Si", 0.375, 0.125, 0.2176], ["Si", 0.125, 0.875, 0.2176], ["Si", 0.375, 0.625, 0.2176], ["Si", 0.625, 0.375, 0.2176], ["Si", 0.875, 0.125, 0.2176], ["Si", 0.625, 0.875, 0.2176], ["Si", 0.875, 0.625, 0.2176], ["Si", 0.0, 0.25, 0.1741], ["Si", 0.25, 0.0, 0.1741], ["Si", 0.0, 0.75, 0.1741], ["Si", 0.25, 0.5, 0.1741], ["Si", 0.5, 0.25, 0.1741], ["Si", 0.75, 0.0, 0.1741], ["Si", 0.5, 0.75, 0.1741], ["Si", 0.75, 0.5, 0.1741], ["Si", 0.125, 0.125, 0.1306], ["Si", 0.375, 0.375, 0.1306], ["Si", 0.125, 0.625, 0.1306], ["Si", 0.375, 0.875, 0.1306], ["Si", 0.625, 0.125, 0.1306], ["Si", 0.875, 0.375, 0.1306], ["Si", 0.625, 0.625, 0.1306], ["Si", 0.875, 0.875, 0.1306], ["Si", 0.9989, 0.9991, 0.0858], ["Si", 0.2576, 0.2439, 0.086], ["Si", 0.005, 0.489, 0.0856], ["Si", 0.2601, 0.7429, 0.0895], ["Si", 0.5005, 0.9957, 0.0843], ["Si", 0.7528, 0.2474, 0.0862], ["Si", 0.5028, 0.4928, 0.0874], ["Si", 0.7522, 0.7474, 0.0859], ["Si", 0.1357, 0.3625, 0.0408], ["Si", 0.3778, 0.1212, 0.0376], ["Si", 0.1331, 0.8633, 0.0484], ["Si", 0.3801, 0.6175, 0.0447], ["Si", 0.6165, 0.3598, 0.0423], ["Si", 0.8706, 0.1224, 0.0396], ["Si", 0.6238, 0.8657, 0.0401], ["Si", 0.8748, 0.6136, 0.043], ["Si", 0.0294, 0.2169, 0.998], ["Si", 0.2253, 0.0034, 0.0015], ["Si", 0.0397, 0.7108, 0.0074], ["Si", 0.2482, 0.5093, 0.9993], ["Si", 0.5263, 0.2166, 0.9907], ["Si", 0.728, 0.0076, 0.9965], ["Si", 0.5112, 0.7204, 0.997], ["Si", 0.7152, 0.5125, 0.0036], ["O", 0.7885, 0.1858, 0.9171], ["Si", 0.0087, 0.0962, 0.8155], ["O", 0.1704, 0.0171, 0.7279], ["Al", 0.9703, 0.4134, 0.8447], ["Si", 0.802, 0.7104, 0.8518], ["O", 0.6148, 0.6382, 0.4566], ["O", 0.1427, 0.8035, 0.5075], ["Al", 0.6335, 0.5326, 0.8235], ["Al", 0.6851, 0.7051, 0.5049], ["O", 0.9518, 0.4453, 0.5686], ["N", 0.9222, 0.3757, 0.6426], ["Al", 0.2965, 0.1761, 0.6595], ["Al", 0.7414, 0.5358, 0.9081], ["O", 0.5644, 0.4418, 0.6214], ["Al", 0.1404, 0.0683, 0.605], ["O", 0.8937, 0.6653, 0.7584], ["O", 0.0096, 0.2517, 0.7079], ["O", 0.8653, 0.353, 0.805], ["N", 0.2668, 0.2932, 0.4933], ["N", 0.2144, 0.8007, 0.5942], ["N", 0.0088, 0.5873, 0.4885], ["O", 0.393, 0.2218, 0.7982], ["Al", 0.6692, 0.1948, 0.5362], ["Al", 0.2595, 0.6347, 0.5883], ["Al", 0.8193, 0.034, 0.7503], ["N", 0.192, 0.5395, 0.7227], ["O", 0.6089, 0.5169, 0.8775], ["Al", 0.4213, 0.7359, 0.704], ["Al", 0.1747, 0.5626, 0.7824], ["Al", 0.1531, 0.1796, 0.5189], ["N", 0.1475, 0.2148, 0.6341], ["Si", 0.1145, 0.257, 0.9118], ["O", 0.6134, 0.3774, 0.8041], ["N", 0.2041, 0.8218, 0.8777], ["N", 0.7411, 0.892, 0.6182], ["Al", 0.3351, 0.836, 0.919], ["O", 0.7152, 0.2418, 0.4866], ["N", 0.0071, 0.2931, 0.9491], ["O", 0.7212, 0.7475, 0.7051], ["Si", 0.6624, 0.942, 0.5739], ["O", 0.158, 0.5646, 0.6309], ["O", 0.983, 0.1986, 0.547], ["O", 0.0815, 0.8132, 0.7485], ["O", 0.37, 0.3467, 0.8644], ["O", 0.6199, 0.6169, 0.9829], ["Al", 0.8759, 0.8157, 0.9349], ["O", 0.7217, 0.2683, 0.584], ["N", 0.9339, 0.6805, 0.5908], ["Al", 0.1744, 0.9259, 0.7747], ["O", 0.6564, 0.8087, 0.5483], ["Al", 0.4698, 0.9692, 0.7666], ["Si", 0.1481, 0.6571, 0.4996], ["O", 0.6701, 0.9856, 0.8849], ["N", 0.8046, 0.6915, 0.9046], ["Al", 0.1161, 0.1709, 0.7398], ["Al", 0.0281, 0.8217, 0.6073], ["O", 0.4366, 0.7695, 0.9549], ["Al", 0.8556, 0.3268, 0.932], ["Al", 0.5009, 0.296, 0.836], ["N", 0.1191, 0.133, 0.4628], ["Al", 0.3172, 0.855, 0.6377], ["N", 0.4972, 0.5897, 0.6905], ["O", 0.9348, 0.9944, 0.4855], ["O", 0.7573, 0.606, 0.5403], ["Si", 0.4167, 0.2276, 0.7454], ["Al", 0.8458, 0.6396, 0.706], ["N", 0.4595, 0.4312, 0.4771], ["O", 0.0962, 0.122, 0.8888], ["O", 0.1297, 0.1918, 0.8011], ["N", 0.9654, 0.9263, 0.8993], ["O", 0.4815, 0.1038, 0.4713], ["O", 0.6466, 0.6686, 0.6264], ["Al", 0.1157, 0.8842, 0.6971], ["Si", 0.5223, 0.5752, 0.6366], ["O", 0.5119, 0.8229, 0.7447], ["O", 0.4354, 0.2035, 0.625], ["O", 0.9908, 0.6227, 0.677], ["Al", 0.5885, 0.4983, 0.7296], ["O", 0.4609, 0.3755, 0.7355], ["O", 0.7488, 0.0453, 0.5473], ["Al", 0.7376, 0.2498, 0.8141], ["N", 0.7454, 0.025, 0.698], ["Si", 0.5929, 0.8986, 0.8509], ["Al", 0.7615, 0.7164, 0.5877], ["Al", 0.4143, 0.1158, 0.5739], ["O", 0.474, 0.837, 0.6602], ["N", 0.62, 0.0993, 0.9742], ["N", 0.1007, 0.0834, 0.9825], ["Al", 0.9887, 0.5309, 0.6206], ["Al", 0.1802, 0.9057, 0.5475], ["Al", 0.8027, 0.3599, 0.6853], ["O", 0.911, 0.1437, 0.6345], ["O", 0.6239, 0.2114, 0.8573], ["N", 0.6769, 0.7795, 0.8294], ["N", 0.5097, 0.2757, 0.9396], ["Al", 0.3175, 0.8019, 0.8336], ["N", 0.2505, 0.0737, 0.5554], ["O", 0.2486, 0.2556, 0.9303], ["O", 0.7628, 0.4461, 0.957], ["Al", 0.4438, 0.2576, 0.4887], ["Si", 0.0579, 0.8574, 0.8622], ["Al", 0.6412, 0.8133, 0.6598], ["Al", 0.3082, 0.4607, 0.5006], ["Al", 0.2918, 0.4124, 0.7317], ["Al", 0.5898, 0.2878, 0.6267], ["O", 0.2532, 0.4185, 0.7884], ["Al", 0.3716, 0.3542, 0.9242], ["O", 0.9643, 0.0944, 0.7643], ["O", 0.5059, 0.2205, 0.5413], ["N", 0.2314, 0.5699, 0.5355], ["O", 0.7984, 0.947, 0.9542], ["O", 0.2513, 0.9459, 0.95], ["N", 0.2447, 0.7639, 0.6845], ["Al", 0.9228, 0.0428, 0.5376], ["N", 0.5012, 0.1057, 0.7296], ["N", 0.277, 0.242, 0.7179], ["Si", 0.1516, 0.6252, 0.6812], ["N", 0.7757, 0.4849, 0.7228], ["O", 0.949, 0.7575, 0.8369], ["O", 0.1092, 0.3457, 0.866], ["O", 0.7954, 0.575, 0.8251], ["N", 0.6638, 0.2664, 0.6799], ["Al", 0.0989, 0.0062, 0.93], ["O", 0.3701, 0.8794, 0.4511], ["O", 0.3213, 0.4784, 0.9554], ["O", 0.1386, 0.6097, 0.9894], ["O", 0.7782, 0.7891, 0.4716], ["N", 0.0629, 0.9491, 0.8175], ["N", 0.0316, 0.9625, 0.573], ["O", 0.4077, 0.6248, 0.6088], ["Si", 0.0106, 0.2456, 0.656], ["O", 0.2628, 0.6806, 0.8035], ["O", 0.2726, 0.0133, 0.6431], ["Al", 0.6652, 0.7676, 0.7651], ["Al", 0.948, 0.8057, 0.7804], ["O", 0.6009, 0.606, 0.7736], ["Al", 0.8726, 0.5083, 0.7776], ["O", 0.0278, 0.5148, 0.804], ["O", 0.8103, 0.8856, 0.7705], ["O", 0.8767, 0.1217, 0.8406], ["O", 0.7224, 0.1664, 0.7634], ["Si", 0.6507, 0.1423, 0.7126], ["Al", 0.8302, 0.0395, 0.8942], ["Al", 0.8904, 0.2992, 0.5854], ["N", 0.9946, 0.8984, 0.6595], ["O", 0.4488, 0.8477, 0.8689], ["O", 0.326, 0.9209, 0.7915], ["O", 0.0004, 0.7826, 0.965], ["Al", 0.622, 0.1648, 0.9165], ["O", 0.5607, 0.9854, 0.8107], ["O", 0.8668, 0.428, 0.8877], ["Al", 0.9191, 0.577, 0.5388], ["Al", 0.2443, 0.3039, 0.8276], ["Al", 0.8535, 0.9931, 0.6527], ["O", 0.8716, 0.3978, 0.4562], ["O", 0.2382, 0.649, 0.4572], ["O", 0.5273, 0.9993, 0.5788]]}, "definitions": "The barrier for holes is the channel's valence edge less the insulator's, and that for electrons is the insulator's conduction edge less the channel's. By our own rule, the glass's valence edge passes over one filled level for every 20 anions, which in oxides usually puts it 0.2 to 0.7 eV under the highest, and with nitrogen can put it further. Its conduction edge passes over up to as many empty levels that are spread over fewer than ten atoms.", "run_times": ["r²SCAN and HSE06 on the channel's crystal in our DFT code (8 atoms): 26 s on 16 vCPUs (Intel Xeon).", "melt, quench and vibrations of the glass with PET-MAD, 6 runs (127 atoms): 1,505 to 2,962 s each on 4 vCPUs (AMD EPYC, Intel Xeon).", "r²SCAN relaxation of the glass in our DFT code, 6 runs (127 atoms): 155 to 329 s each on 16 vCPUs (Intel Xeon).", "levels of the glass in our DFT code, once with HSE06 and twice with dielectric-dependent PBE0, 6 runs (127 atoms): 204 to 456 s each on 16 vCPUs (Intel Xeon).", "melt and quench of the insulator on the channel with PET-MAD, 10 runs (245 atoms): 683 to 1,136 s each on 16 vCPUs (AMD EPYC, Intel Xeon).", "r²SCAN relaxation of the stack in our DFT code, 10 runs (245 atoms): 133 to 313 s each on 16 vCPUs (Intel Xeon)."]}